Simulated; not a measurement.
{"formula": "CaScAu2Si2", "space_group": "P-6m2", "property": "electric field gradients and quadrupole couplings", "method": {"name": "r²SCAN", "program": "dft", "known_error": "These runs use's own PAW data, which differ from the ground state's."}, "notes": ["The gradients are for atoms at rest. Vzz is the tensor's principal value of largest size. A coupling is the size of eQVzz/h, for the isotope's tabulated quadrupole moment Q (Stone, IAEA, INDC(NDS)-0833, 2021).", "Spin–orbit coupling is left out, which can move the gradients at and beside Au. In our tests it moved some heavy elements' by next to nothing, and Bi's in Bi₂Se₃ by over half."], "caution": "Some of these results are doubtful; see the notes after them.", "values": {"sites": {"Ca": {"Vzz_1e21_V_per_m2": -0.02}, "Sc": {"Vzz_1e21_V_per_m2": 0.48, "asymmetry": 0.0, "isotope": "45Sc", "quadrupole_coupling_size_MHz": 2.57, "highest_NQR_line_MHz": 0.551}, "Au": {"Vzz_1e21_V_per_m2": 31.0, "asymmetry": 0.0, "Vzz_axis": "along c", "isotope": "197Au", "quadrupole_coupling_size_MHz": 410, "highest_NQR_line_MHz": 205}, "Si": {"Vzz_1e21_V_per_m2": 3.88, "asymmetry": 0.0}}}, "structure": {"cell": {"a": 4.297, "c": 7.225}, "sites": [["Ca", "1a", 0, 0, 0], ["Sc", "1b", 0, 0, 0.5], ["Au", "2h", "1/3", "2/3", 0.2598], ["Si", "2i", "2/3", "1/3", 0.3098]], "relaxed_in": "r²SCAN", "starting_structure": "a calculated one, made by putting other elements into a structure from the Materials Project or the Crystallography Open Database and relaxing it with the learned potential PET-OMat"}, "ground_state": {"method": "r²SCAN", "program": "dft", "energy_above_hull_meV_per_atom": 11, "magnetic_order": "none"}, "notes_on_the_results": {"notes": ["By Löwdin's projections in the DFT code, Au's d orbitals hold 9.57 electrons, and dxy + dx²−y² − (dxz + dyz)/2 − dz² is −0.09, with z along the axis of Vzz. These counts move charge from anions to cations, so they compare only between sites with like neighbours, and to about 0.03 electron. A positive imbalance makes Vzz more positive, but uneven p orbitals, which aren't counted, often outweigh it.", "The gradient at Au is less sure than the known error says. Those of linear gold(I) were 11 to 38% too small, and those of square-planar gold(III) up to 1.9 mm/s off, most of all where the measured one is near zero.", "At Ca, Sc and Si, a coarser mesh of k-points may change the gradient by up to a quarter, or by 0.04 × 10²¹ V/m² where it is small.", "At Ca the asymmetry comes out as 0.00, and 43Ca's coupling and highest NQR line as 0.023 and 0.005 MHz. Only Vzz is given as a value, and it shows only that the gradient is near zero, since in a metal so small a one may be mostly the k-mesh's noise."]}, "run_times": {"this_property": ["r²SCAN single point with electric field gradients (6 atoms, 4,332 k-points): 30 s on 4 vCPUs (Intel Xeon).", "r²SCAN single point with electric field gradients on a coarser k-mesh as a check (6 atoms, 2,025 k-points): 14 s on 4 vCPUs (AMD EPYC).", "r²SCAN single point (6 atoms, 1,008 k-points): 16 s on 4 vCPUs (AMD EPYC).", "Together these used 4.0 vCPU-minutes."]}}